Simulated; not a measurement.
{"formula": "RbTiCl5", "space_group": "Imm2", "property": "effective masses", "method": {"name": "r²SCAN+rVV10 without spin–orbit coupling or phonons, as the bare bands' conductivity masses, averaged over each edge's carriers at 300 K", "program": "The DFT code and BoltzTraP2 26.3.1"}, "notes": ["A carrier's mass is the harmonic mean over directions.", "The distance to the next band is the least at one k-point, among the states within 0.1 eV of the edge.", "Values are capped at 50 mₑ. A heavier mass is only rough, and the interpolation's noise can make it far too light.", "Coordinates of k are in the reciprocal axes of the conventional cell.", "The remaining notes are on the crystal's structure and ground state.", "The gap of a halide in r²SCAN+rVV10 is typically 25 to 35% too narrow, by our tests."], "caution": "Some of these results are doubtful; see the notes after them.", "values": {"electron_mass_mₑ": 15, "electron_masses_by_direction_mₑ": {"along a": 5.4, "along c": "over 50", "along b": "over 50"}, "electron_density_of_states_mass_mₑ": 20, "effective_density_of_conduction_states_at_300_K_per_cm3": 2.2e+21, "conduction_bottom_at": "zone-boundary point k = (0.5, 0.5, 0.5)", "distance_to_the_next_conduction_band_eV": 0.03, "hole_mass_mₑ": 3.6, "hole_masses_by_direction_mₑ": {"along a": 2.0, "along b": 4.1, "along c": 11}, "hole_density_of_states_mass_mₑ": 3.9, "effective_density_of_valence_states_at_300_K_per_cm3": 2e+20, "valence_top_at": "Γ", "distance_to_the_next_valence_band_eV": 0.21}, "structure": {"cell": {"a": 7.925, "b": 10.256, "c": 5.978}, "sites": [["Rb", "2a", 0, 0, 0], ["Ti", "2b", 0, 0.5, 0.0065], ["Cl", "2b", 0, 0.5, 0.376], ["Cl", "4c", 0.2075, 0, 0.4923], ["Cl", "4d", 0, 0.3022, 0.8404]], "relaxed_in": "r²SCAN+rVV10", "starting_structure": "a calculated one from the Alexandria database"}, "ground_state": {"method": "r²SCAN+rVV10", "program": "dft", "energy_above_hull_meV_per_atom": 107, "magnetic_order": "none"}, "notes_on_the_results": {"notes": ["Electrons, whose edge lies at the zone-boundary point k = (0.5, 0.5, 0.5): 5.39 mₑ along a, 83 along c and 170 along b, with a harmonic mean of 14.8. Their density-of-states mass, with all bands and valleys, is 19.6 mₑ. At the edge's own wavevector, the next band lies 0.07 eV higher. Among the states within 0.1 eV of the edge, that vertical distance falls to about 0.03 eV."], "on_the_method": {"known_error": "We have no test on bands as narrow as its electrons' and holes', whose masses depend strongly on the functional, and whose real carriers often hop as small polarons."}}, "run_times": {"this_property": ["r²SCAN+rVV10 single point with band energies (7 atoms, 45 k-points, bands at 48 k-points): 16 s on 4 vCPUs (Intel Xeon).", "r²SCAN+rVV10 single point with band energies, 3 runs (7 atoms, 45 k-points): from 5 s (bands at 221 k-points) to 18 s (bands at 320 k-points) on 16 vCPUs, summing to 41 s.", "BoltzTraP2, band interpolation and Boltzmann transport (7 atoms, 6 bands, 229 irreducible k-points): 5 s on 4 vCPUs (AMD EPYC).", "Together these used 12 vCPU-minutes."]}}